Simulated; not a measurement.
{"step": "Al(CH3CH(CH2)CH3)3Cl* → Al(CH3CH(CH2)CH3)3* + Cl*", "abbreviations": {"CH3CH(CH2)CH3": "isobutyl, C4H9"}, "face": "η₂-CuAl(001)", "about": "Part of a network of reactions for the thermal atomic layer deposition of CuAl on itself. The slab was cut from the crystal at rev-vdW-DF2's lattice (a = 12.064, b = 4.085, c = 6.914 Å), and is 11.3 Å thick, with its lowest 70% of atoms held and Al and Cu outermost. That cell is monoclinic, with β = 124.9°. In rev-vdW-DF2 it had the lowest surface energy of 43 endings of 6 low-index faces that aren't polar, each in its smallest cell, at chemical potentials midway between those of the film's equilibria with its two neighbouring solids. In rev-vdW-DF2's tests of this slab with Cl, CO and an adatom, a finer k-mesh than the energies' moved an energy of adsorption by up to 0.02 eV (1.6%), a wider cell (where the site was the same) by 0.01 eV (1.1%), and more held layers by 0.05 eV (3.6%), where the percentages are of those energies' mean size. The film is taken to be this form of the crystal, though it may grow in another, or be amorphous.", "method": "Plane-wave PAW DFT in our DFT code. rev-vdW-DF2 made the structures and vibrations, from starts that learned potentials proposed, and r²SCAN+rVV10, optB88-vdW and RPBE are single points on those structures. optB88-vdW is close kin to rev-vdW-DF2, so their agreement shows little, and RPBE has no dispersion, so it binds large fragments too weakly. A star marks what is adsorbed. Each fragment is alone in its cell on a clean face, where a film that grows is crowded and rough. Energies are electronic, with no zero-point energy unless they say so. The slab is Al72Cu66, with its lowest 96 atoms held, in a cell of 1.48 nm² by 32.5 Å, with a dipole correction. Its k-mesh is 2×2 shifted for structures and 3×3 shifted for energies, which are extrapolated from a Gaussian smearing of 0.2 eV. Each energy had a search for lower electronic states. rev-vdW-DF2's also tested for a magnet, and the other methods have spin only where it found one. Wavenumbers are with the slab held still, so by the reduced mass the stretch of a bond to one of its atoms is too low, by up to about half where that atom is much the lighter. Reactants and products are each at their lowest found, and apart, from runs that aren't among those timed here. For a metal complex that any cycle doses, a whole silane, H2, O2, O3 and N2O, that is only among the forms in which it lands from the gas. Atoms count as bonded within 1.22 times the sum of their covalent radii plus 0.1 Å, and hollows of different stacking aren't told apart.", "search": "The learned potential PET-MAD began 18 scans and 40 guesses with the bonds half made, and refined the lowest, which it also tried at 24 other places. Another learned potential climbed from 32 copies of the lowest tops. DFT tried 4 of the lowest paths, and a lower one may exist. Moves between sites and conformers are taken to be faster than the step. One calculator jumped between all these structures, which is the likely cause of any warning on its trajectory's energy.", "known_errors": ["Against 15 barriers of small molecules on Ru, Rh, Ir and NiAl, derived from measurements (three are those of functionals that match molecular beams, one of them RPBE), the mean absolute error was 0.41 eV (46% of the mean size) in rev-vdW-DF2, 0.50 (55%) in r²SCAN+rVV10, 0.35 (39%) in optB88-vdW and 0.16 (18%) in RPBE. On average rev-vdW-DF2 put the 7 from the gas 0.56 eV (77%) too low, the 5 splittings on the surface 0.29 eV (31%) too low and the 3 recombinations 0.28 eV (22%) too high. In rev-vdW-DF2, 29 differences between them of over 0.2 eV (0.87 on average) were 58% off, and 86% had the right sign. So rev-vdW-DF2 missed our pass mark (0.2 eV and 25%, with differences under 50% off and 85% right in sign). RPBE met it. Trends between faces are barely tested. No measured case had a halogen, a precursor or a large ligand, or was on Mo or a silicide.", "In all 26 whole reactions that were checked against tabulated enthalpies (of metal halides, carbonyls and RuO₄), all four methods put the way from the gaseous precursor to the film too far uphill, by a mean 1.6 to 1.9 eV a molecule (47% to 57% of the mean size). Their spread doesn't show this error, and how it's shared among the steps is unknown.", "A random 162 steps were searched again on PET-MAD alone, about three times as hard and from another seed. In rev-vdW-DF2 its top was over 0.1 eV lower (about 14% of a typical barrier) in 24, and that much higher in 11. Only 10 of the lower ones were converged saddles that lead to the products, and those were at most 0.5 eV lower.", "As a test of the program alone, VASP made r²SCAN+rVV10 single points on the same structures for 1099 steps of smaller fragments without spin. Its barriers differed from our DFT code's by a mean 0.004 eV (0.6% of their mean size), and by at most 0.03."], "outcome": "The top is a saddle that was converged on DFT's forces, with a negative curvature along its mode. DFT relaxations from its two sides gave the structures before and after it. Those could stop at 0.05 eV/Å, so either may be a shelf and no true minimum.", "top_above_the_reactants_eV": {"rev-vdW-DF2": 0.61, "r²SCAN+rVV10": 0.73, "optB88-vdW": 0.58, "RPBE": 0.58, "range": "0.15 eV, 24% of their mean size (0.15 eV without RPBE)"}, "reaction_energy_eV": {"rev-vdW-DF2": -0.1, "r²SCAN+rVV10": -0.08, "optB88-vdW": -0.06, "RPBE": -0.09, "range": "0.04 eV, of values near zero (0.04 eV without RPBE)", "signs": "agree"}, "rates": {"about": "By transition-state theory, at kT/h over the highest in free energy of the top and the two sides, with no tunnelling, diffusion or count of equivalent paths. Where two fragments meet, a constant is per site, and is to be multiplied by both coverages. The adsorbate's atoms vibrate harmonically on a rigid slab, with imaginary modes and those under 50 cm⁻¹ raised to that, which understates the entropy of what is loosely bound.", "°C": [200, 300, 400], "forward": {"rev-vdW-DF2_zero_point_change_to_the_top_eV": 0.0, "rev-vdW-DF2_prefactor_over_the_top_at_300_°C_per_s": "1.1e+13", "log10_rate_constant_per_s": {"rev-vdW-DF2": [6.5, 7.7, 8.5], "r²SCAN+rVV10": [5.3, 6.7, 7.6], "optB88-vdW": [6.9, 8.0, 8.8], "RPBE": [6.9, 8.0, 8.8], "range": [1.6, 1.3, 1.2], "range_without_RPBE": [1.6, 1.3, 1.2]}}, "backward": {"rev-vdW-DF2_zero_point_change_to_the_top_eV": 0.0, "rev-vdW-DF2_prefactor_over_the_top_at_300_°C_per_s": "3.4e+12", "log10_rate_constant_per_s": {"rev-vdW-DF2": [5.0, 6.3, 7.2], "r²SCAN+rVV10": [4.0, 5.5, 6.5], "optB88-vdW": [5.7, 6.9, 7.8], "RPBE": [5.4, 6.7, 7.5], "range": [1.7, 1.4, 1.3], "range_without_RPBE": [1.7, 1.4, 1.3]}}}, "in_rev-vdW-DF2": {"apart": {"Al(CH3CH(CH2)CH3)3Cl*": "C to 1 Al; Cl to 1 Al", "Al(CH3CH(CH2)CH3)3*": "Al to 1 Al and 1 Cu; C to 1 Al", "Cl*": "Cl to 1 Al"}, "along_the_path": {"before": {"eV_against_the_top_on_the_structures_mesh": -0.03, "parting_Al1–Cl41_Å": 2.64, "bonded": "Cl to 1 Al"}, "top": {"eV_against_the_top_on_the_structures_mesh": 0.0, "parting_Al1–Cl41_Å": 3.2, "bonded": "Cl to 1 Al"}, "after": {"eV_against_the_top_on_the_structures_mesh": -0.25, "parting_Al1–Cl41_Å": 4.03, "bonded": "Al to 1 Cu; C to 1 Al; Cl to 1 Al"}}, "at_the_top": {"bonds_to_the_slab_Å": {"Cl41–Al(s)": [2.21]}, "own_bonds_Å": {"Al1–C2": 1.98, "C2–C5": 1.55, "C5–C7": 1.53, "C5–C11": 1.53, "Al1–C15": 1.99, "C15–C18": 1.54, "C18–C20": 1.53, "C18–C24": 1.53, "Al1–C28": 2.06, "C28–C31": 1.54, "C31–C33": 1.53, "C31–C37": 1.53}, "bader_charge_e": -0.98, "bader_charges_e": {"Al1": 2.19, "C2": -0.68, "C5": 0.09, "C7": 0.01, "C11": 0.02, "C15": -0.68, "C18": 0.09, "C20": 0.02, "C24": 0.02, "C28": -0.68, "C31": 0.08, "C33": 0.02, "C37": 0.02, "Cl41": -0.84}, "work_function_eV": {"clean": 4.1, "with_it": 4.15}, "largest_move_of_a_slab_atom_Å": 0.25, "wavenumbers_cm-1": "20i 33 34 39 45 50 55 58 67 71 79 88 92 102 127 132 139 168 180 210 236 239 250 260 268 274 288 302 337 364 370 373 386 403 442 472 514 551 591 610 660 757 784 796 809 890 894 895 899 931 936 938 939 943 949 983 988 1016 1040 1054 1108 1145 1146 1156 1159 1160 1175 1183 1191 1285 1287 1296 1301 1308 1309 1333 1336 1349 1357 1361 1366 1372 1392 1397 1421 1426 1428 1430 1434 1439 1444 1448 1450 1452 1452 1455 2799 2809 2811 2834 2851 2854 2870 2880 2892 2897 2913 2925 2928 2938 2953 2954 2962 2973 2975 2985 2989 2994 2997 2999 3003 3013 3014", "structure_Å": "Al1 0.00 0.00 3.45; C2 -1.20 0.14 5.02; H3 -1.16 -0.80 5.59; H4 -0.61 0.86 5.63; C5 -2.67 0.63 4.96; H6 -2.85 1.30 5.82; C7 -2.99 1.45 3.70; H8 -2.85 0.82 2.80; H9 -4.03 1.80 3.70; H10 -2.34 2.33 3.60; C11 -3.66 -0.53 5.08; H12 -3.56 -1.23 4.24; H13 -4.70 -0.16 5.09; H14 -3.50 -1.09 6.01; C15 1.55 -1.24 3.31; H16 2.09 -0.98 2.37; H17 2.23 -0.86 4.10; C18 1.47 -2.77 3.44; H19 0.86 -3.16 2.60; C20 0.78 -3.20 4.74; H21 1.32 -2.80 5.61; H22 -0.26 -2.85 4.78; H23 0.77 -4.30 4.83; C24 2.86 -3.41 3.34; H25 3.36 -3.12 2.40; H26 2.80 -4.51 3.36; H27 3.50 -3.09 4.17; C28 0.46 1.79 2.55; H29 -0.50 2.17 2.14; H30 1.13 1.44 1.73; C31 1.18 2.91 3.33; H32 1.57 3.64 2.58; C33 2.38 2.37 4.10; H34 3.08 1.83 3.43; H35 2.94 3.19 4.58; H36 2.07 1.68 4.90; C37 0.22 3.68 4.24; H38 -0.62 4.11 3.66; H39 -0.21 3.03 5.01; H40 0.74 4.51 4.74; Cl41 -1.95 -2.30 2.39; Al(s) -1.45 -2.48 0.24"}}, "notes": ["Whatever has over nine atoms other than H is in a wider cell than the rest. Each energy is taken against its own cell's clean slab."], "doubts": ["Some of these results are doubtful; see the notes after them."], "notes_on_the_results": {"doubts": ["Al(CH3CH(CH2)CH3)3* has a pose 0.20 eV lower in rev-vdW-DF2 that counts as broken, though its Al–C distance is only 2.77 Å, so its energy depends on where a bond is taken to end."]}, "run_times": ["a search for a fragment's poses with the learned potential PET-MAD (179 atoms): 1,495 s on 16 vCPUs (AMD EPYC).", "a search for a step's saddles with the learned potential PET-MAD (179 atoms): 3,757 s on 16 vCPUs (Intel Xeon).", "rev-vdW-DF2 search for a saddle and its ends in our DFT code, with the learned potential PET-MAD choosing the steps, 2 runs (179 atoms): 1,892 to 5,329 s each on 16 vCPUs (AMD EPYC).", "rev-vdW-DF2 relaxation of a slab in our DFT code (138 atoms): 83 s on 16 vCPUs (AMD EPYC).", "rev-vdW-DF2 single point on a slab in our DFT code, with a search for lower electronic states, 2 runs (138 atoms): 90 to 784 s each on 16 vCPUs (AMD EPYC).", "r²SCAN+rVV10 single point on a slab in our DFT code, with a search for lower electronic states, 2 runs (138 to 179 atoms): 339 to 679 s each on 16 vCPUs (AMD EPYC, Intel Xeon).", "optB88-vdW single point on a slab in our DFT code, with a search for lower electronic states, 2 runs (138 to 179 atoms): 142 to 152 s each on 16 vCPUs (AMD EPYC).", "RPBE single point on a slab in our DFT code, with a search for lower electronic states, 2 runs (138 to 179 atoms): 117 to 199 s each on 16 vCPUs (AMD EPYC, Intel Xeon).", "searches for saddles and their ends with a learned potential, and not DFT (179 atoms): 22 s on one shared H100.", "a run of our DFT code that needed more memory (179 atoms): 350 s on 16 vCPUs (AMD EPYC).", "rev-vdW-DF2 single point on a slab in our DFT code, with a search for lower electronic states (179 atoms): 381 s on 32 vCPUs (AMD EPYC).", "rev-vdW-DF2 force constants of an adsorbate by finite differences in our DFT code, 7 runs (179 atoms): 1,793 to 4,566 s each on 16 vCPUs (AMD EPYC, Intel Xeon)."]}